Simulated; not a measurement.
{"formula": "Li2PbPdCl8", "space_group": "P-1", "property": "refractive index and optical absorption", "method": {"name": "r²SCAN+rVV10 by independent particles, moved to HSE06's gap, without excitons, local fields, phonons or spin–orbit coupling", "program": "dft", "known_error": "In our tests on 54 crystals with direct gaps over 1.2 eV, it missed the refractive index measured below the gap by 3% on average, while Abbe numbers were about a quarter too high, and absorption near the edge was often only half the measured."}, "notes": ["If p, d or f levels of Pb form a band edge, spin–orbit coupling mixes them, which can brighten a weak or forbidden transition, though not one that parity forbids, and can shrink the spread between polarisations.", "The onsets share the error of HSE06's gap. We have no test on such crystals, and in our tests on nine compounds of Pd, Pt or Ir without moments, none an oxide, fluoride or chloride, HSE06 missed the measured gap by 0.3 eV on average, either way.", "In our tests on five halides of Tl or Pb, HSE06's gap with the coupling was 0.4 to 1.0 eV narrower than the measured one.", "Coordinates of k are in the reciprocal axes of the conventional cell."], "caution": "The crystal's structure or ground state is in some doubt; see the notes after the results.", "values": {"refractive_index_at_long_wavelengths": 2.23, "electronic_permittivity": 4.97, "refractive_index_at_589_nm": 2.65, "refractive_index_at_589_nm_by_polarisation": {"at 33° from c": 2.45, "at 32° from b": 2.62, "at 30° from a": 2.86}, "birefringence_at_long_wavelengths": 0.098, "birefringence_at_589_nm": 0.405, "abbe_number": null, "onset_of_direct_absorption_at_1_per_μm_eV": 1.73, "onset_above_band_gap_eV": 0.24, "onset_of_direct_absorption_at_10_per_μm_eV": 2.26, "direct_absorption_at_589_nm_per_μm": 4.9, "efficiency_of_an_ideal_solar_cell_0.5_μm_thick_by_direct_absorption_percent": 24.9}, "structure": {"cell": {"a": 6.164, "b": 6.264, "c": 7.896, "alpha": 68.24, "beta": 83.4, "gamma": 81.19}, "sites": [["Li", "2i", 0.478, 0.5062, 0.795], ["Pb", "1a", 0, 0, 0], ["Pd", "1g", 0, 0.5, 0.5], ["Cl", "2i", 0.0705, 0.498, 0.7858], ["Cl", "2i", 0.1599, 0.8431, 0.3639], ["Cl", "2i", 0.3392, 0.2839, 0.4901], ["Cl", "2i", 0.4289, 0.7935, 0.9283]], "relaxed_in": "r²SCAN+rVV10", "starting_structure": "a calculated one from the Alexandria database"}, "ground_state": {"method": "r²SCAN+rVV10", "program": "dft", "energy_above_hull_meV_per_atom": 76, "magnetic_order": "none"}, "notes_on_the_results": {"notes": ["Every transition is moved up by 0.71 eV, which makes the least direct gap 1.52 eV, as in HSE06. The band gap in HSE06 is 1.49 eV, and without phonons nothing is absorbed between the two.", "The transition across r²SCAN+rVV10's least direct gap, at the zone-boundary point k = (0, 0.5, 0), is weak: its Kane energy 2|p|²/m is 0.05 eV, as a mean over polarisations. The first transition at that point whose mean Kane energy is 1 eV or more lies 2.97 eV higher.", "Some polarisation reaches 1 per μm at 1.54 eV, and at 1.94 eV all of them do, a spread of 0.40 eV. The first polarisation lies at 40° from c and the last at 41° from b, 71° apart. In between, the strongest absorption falls back to 0.84 per μm, at 1.68 eV.", "Up to 9 eV, the mean ε₂, smoothed by 0.1 eV, has peaks of 4.2 at 3.3 eV, 4.4 at 5.3 eV and 4.9 at 6.7 eV.", "Light of 589 nm lies above the direct gap, so the index there is the real part of a complex one, which we haven't tested and which can change fast with the wavelength. The mean index doesn't rise from 656 nm to 486, where it is 2.56 and 2.54, so it has no Abbe number.", "Sunlight (AM1.5G) offers 29.3 mA/cm² above the band gap of 1.49 eV, of which a film 500 nm thick on a mirror, with no reflection at its front, absorbs 22.8. With only the radiative loss of a perfect absorber with that gap, a film's efficiency would be 24.9%.", "The remaining notes are on the crystal's structure and ground state.", "In our tests on compounds of Rh, Ir, Pd, Pt or Au with oxygen or a halogen, so narrow a gap in r²SCAN+rVV10 was typically 45 to 65% narrower than HSE06's, which may itself be too wide."]}, "run_times": {"this_property": ["HSE06 single point with band energies (12 atoms, 75 k-points, bands at 8 k-points): 40 s on 32 vCPUs (Intel Xeon).", "r²SCAN+rVV10 single point with independent-particle optics (12 atoms, 120 k-points, 60-point k-mesh for the optics, 104 bands, k·p interpolation between the k-points): 31 s on 16 vCPUs (Intel Xeon).", "r²SCAN+rVV10 single point with independent-particle optics (12 atoms, 120 k-points, 1 k-point for the optics, 23 empty bands): 32 s on 16 vCPUs (Intel Xeon).", "Together these used 38 vCPU-minutes."]}}